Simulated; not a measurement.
{"formula": "Sn3As", "space_group": "Pmm2", "property": "orbital make-up of the electronic states", "method": {"name": "r²SCAN+rVV10, with Löwdin's projections of the states", "program": "our DFT code", "known_error": "In our tests on 61 crystals, our DFT code and VASP agreed within 0.05 eV on a centre and 1 point on a share nine times in ten, but another choice of orbitals often changes a share by 10 to 60% of itself, and typically moves a centre by 0.1 eV, or by 0.3 for an early metal's d and 0.7 for a metal's p."}, "notes": ["Our DFT code projects the states on free atoms' orbitals, made orthogonal by Löwdin's method, and our own script averages over energy, so counts and shares are approximate.", "A shell's centre is the mean energy of the middle 80% of its filled states, over all its element's atoms, and its marks are the means around their 10% and 90% points. Its count includes its share of the bonds, so a formally empty shell has one too.", "Energies are from the Fermi level, and states are counted down to −17 eV. A shell may have gaps between its marks, so its centre is a mean and needn't be a level. Weight in a distant band can pull a mark far out, and the centre too.", "Densities of states are of both spins, and are converged to about 5%, except beside narrow peaks and in dips. Those at the Fermi level are averaged over about 0.1 eV, so beside a steep edge they take in its tail.", "The rest of the states lies in shells that aren't named, such as most elements' outer s, or in no orbital, as between the atoms.", "These states are calculated without spin–orbit coupling, which would split Sn 5p."], "structure": {"cell": {"a": 4.122, "b": 5.76, "c": 4.453}, "sites": [["Sn", "1a", 0, 0, 0], ["Sn", "1b", 0, 0.5, 0.1579], ["Sn", "1c", 0.5, 0, 0.515], ["As", "1d", 0.5, 0.5, 0.5575]], "relaxed_in": "r²SCAN+rVV10", "starting_structure": "a calculated one from the Alexandria database"}, "values": {"filled_shells": {"Sn 5s": {"electrons_per_atom": 1.5, "centre_eV": -6.94, "lower_mark_eV": -10.2, "upper_mark_eV": -2.4}, "Sn 5p": {"electrons_per_atom": 2.4, "centre_eV": -3.31, "lower_mark_eV": null, "upper_mark_eV": -0.7}, "As 4s": {"electrons_per_atom": 1.7, "centre_eV": -10.45, "lower_mark_eV": -12.0, "upper_mark_eV": -4.7}, "As 4p": {"electrons_per_atom": 3.6, "centre_eV": -2.74, "lower_mark_eV": -6.8, "upper_mark_eV": -0.6}}, "states_at_the_fermi_level_per_eV_per_atom": 0.39, "mean_states_per_eV_per_atom_in_ranges_from_the_fermi_level": {"−1.5 to 0 eV": 0.53, "−0.3 to 0 eV": 0.42, "0 to 0.3 eV": 0.38, "0 to 1.5 eV": 0.36}, "shares_at_the_fermi_level_percent": {"Sn 5p": 62, "As 4p": 22, "Sn 5s": 13, "As 4s": 2, "the rest": 2}, "states_at_the_fermi_level_per_eV_per_atom_of_its_element": {"Sn 5s": 0.066, "Sn 5p": 0.32, "As 4s": 0.024, "As 4p": 0.34}}, "ground_state": {"method": "r²SCAN+rVV10", "program": "our DFT code", "energy_above_hull_meV_per_atom": 84, "magnetic_order": "none"}, "notes_on_the_results": {"notes": ["Part of Sn 5p lies far down, among the s bands, which pull its lower mark down to −9.1 eV, so that isn't given as a value.", "Within 1.5 eV of the Fermi level the density of states, per eV and atom and averaged over about 0.1 eV, is highest (0.62) at the lower end of that range. Within 1.5 eV of the Fermi level it is lowest (0.30) at +1.20 eV."]}, "run_times": {"this_property": ["Our DFT code, r²SCAN+rVV10 single point with density of states (4 atoms, 432 k-points, 2,880-point k-mesh for the density of states): 25 s on 16 vCPUs (Intel Xeon)."]}}